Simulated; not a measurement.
{"formula": "Sr3CrTi2O9", "space_group": "C2/m", "property": "band gap", "method": {"name": "HSE06, without phonons or spin–orbit coupling", "program": "dft", "known_error": "In our tests on 44 magnetic insulators of 3d metals, HSE06 missed the measured gap, mostly an edge of absorption, by 0.7 eV on average, and was usually too wide."}, "notes": ["Whether the gap is direct is judged in the zone of the magnetic cell, which is twice as large as the crystal's primitive cell and folds its bands.", "HSE06 can hold up moments and open a false gap in a compound that is really a metal, as many with one d electron or a mixed valence are.", "The remaining notes are on the crystal's structure and ground state.", "r²SCAN+U can choose the wrong magnetic order, or give one to a crystal that really has none.", "With a U, an order of the d orbitals can distort a crystal far more than it really does."], "values": {"band_gap_eV": 1.79, "gap_type": "indirect", "least_direct_gap_eV": 1.94, "sizes_of_the_largest_moments_within_atomic_spheres_μB": {"Cr": 1.66}}, "structure": {"cell": {"a": 9.539, "b": 5.468, "c": 6.722, "beta": 90.55}, "sites": [["Sr", "2a", 0, 0, 0], ["Sr", "4i", 0.3333, 0, 0.665], ["Cr", "2c", 0, 0, 0.5], ["Ti", "4i", 0.3323, 0, 0.1692], ["O", "2b", 0, 0.5, 0], ["O", "4e", 0.25, 0.25, 0], ["O", "4i", 0.1693, 0, 0.3355], ["O", "8j", 0.0796, 0.2449, 0.6638]], "relaxed_in": "r²SCAN+U (U = 1 eV on Cr and 1.4 eV on Ti)", "starting_structure": "a calculated one from the Alexandria database"}, "ground_state": {"method": "r²SCAN+U", "program": "dft", "energy_above_hull_meV_per_atom": 10, "band_gap_eV": 0.46, "magnetic_order": "antiferromagnetic"}, "notes_on_the_results": {"notes": ["The remaining notes are on the crystal's structure and ground state.", "The crystal's relaxation began in space group P-3m1 with 15 atoms in the primitive cell, and didn't keep that symmetry."]}, "run_times": {"this_property": ["HSE06 single point with band energies (30 atoms, 24 k-points, bands at 6 k-points, spin-polarised): 3.5 min on 16 vCPUs (AMD EPYC)."]}}